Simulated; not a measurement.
{"formula": "CaTe", "space_group": "Fm-3m", "property": "an insulator's optical gap, which is its quasiparticle gap less the exciton's binding", "method": {"name": "G₀W₀ with the Bethe–Salpeter equation, starting from the crystal as relaxed in r²SCAN+rVV10", "program": "dft", "as_run": ["Optical gap by G₀W₀ and the Bethe–Salpeter equation, in the DFT code, from r²SCAN's states on its structure from r²SCAN+rVV10. Spin–orbit coupling, phonons and the ions' screening are left out."], "by_quantity": ["optical gap: G₀W₀ and the Bethe–Salpeter equation, for the lowest exciton, which may be dark or indirect; estimated for the indirect exciton, with the direct one at 4.18 eV"], "in_general": "The lowest singlet exciton's binding energy is taken off G₀W₀'s gap from r²SCAN, which copper can make 1 eV too low. Spin–orbit coupling, phonons and the ions' screening are left out. The result missed 45 measured optical gaps above 3 eV by 0.4 eV on average, against HSE06's 0.8. It was 0.3 eV too high in d⁰ and f⁰ oxides under 5 eV, probably partly because our basis is incomplete, and averaged 0.3 too low above 5 eV. The DFT code calculates the quasiparticle levels and solves the equation. Our own scripts extrapolate both in k-points and basis, subtract the binding from the gap, and use the Wannier–Mott formula for an exciton that is too wide.", "caveats": ["No parameter was fitted to measurement, but r²SCAN is G₀W₀'s usual start here because it came nearest to measured gaps in tests, which may have included this crystal."]}, "notes": ["Optical gap by G₀W₀ and the Bethe–Salpeter equation, in the DFT code, from r²SCAN's states on its structure from r²SCAN+rVV10. Spin–orbit coupling, phonons and the ions' screening are left out."], "structure": {"cell": {"a": 6.348}, "sites": [["Ca", "4a", 0, 0, 0], ["Te", "4b", 0.5, 0.5, 0.5]], "relaxed_in": "r²SCAN+rVV10", "starting_structure": "a measured one from the Crystallography Open Database"}, "values": {"optical_gap_by_G₀W₀_and_the_Bethe–Salpeter_equation_in_eV": "3 (estimated for the indirect exciton, with the direct one at 4.18 eV)", "energy_of_the_lowest_direct_exciton_by_G₀W₀_and_the_Bethe–Salpeter_equation_in_eV": 4.18, "excess_of_the_least_direct_gap_over_the_band_gap_by_G₀W₀_before_the_exciton_in_eV": 1.18, "binding_energy_of_the_exciton_that_the_optical_gap_counts_in_eV": 0.19, "band_gap_by_G₀W₀_before_the_exciton_in_eV": 3.19, "is_found_to_have_a_dark_or_weak_lowest_exciton_with_no_bright_line_within_0.4_eV_(counted_as_no_if_its_brightness_isn't_calculated)": false}, "notes_on_the_results": {"notes": ["Band gap by G₀W₀: 3.19 eV, indirect, from Γ to X. The least direct gap is 4.37 eV, at X.", "On r²SCAN's bands, all moved by one shift, the equation binds the lowest singlet exciton by 0.21 eV below the least direct gap, with an electronic permittivity of 5.21 in the random-phase approximation, after numerical corrections to the 0.23 and 0.22 eV that meshes of 1728 and 2744 k-points give. On G₀W₀'s own levels, by a run on a coarse mesh, that becomes 0.19 eV.", "The lowest singlet (3 states alike) is dark, with an oscillator strength under 0.0001 per nm³. It sets the optical gap all the same, since it can still absorb a little, by itself or with a phonon. The first bright line lies about 15 meV above it.", "Optical gap: 3.00 eV, with a numerical error of about 0.06 eV. That is an estimate of the indirect exciton's energy. Only the direct exciton is calculated, which lies at 4.18 eV, and the indirect one is taken to be bound as strongly. Light makes an indirect exciton only with a phonon, so absorption begins weakly.", "Spin–orbit coupling narrows r²SCAN's gap by 0.28 eV, which isn't included."], "on_the_method": {"caveats": ["Optical gap: 3.00 eV, with a numerical error of about 0.06 eV. That is an estimate of the indirect exciton's energy."], "uncertainty_of_the_calculation": {"optical gap": "0.06 eV"}}}, "run_times": {"this_calculation": ["G₀W₀@r²SCAN quasiparticle energies with their ground state, 6 runs (2 atoms): from 4 s (2×2×2 k-mesh, 158 bands, 100 eV screening cutoff) to 3.7 min (2×2×2 k-mesh, 2,147 bands, 600 eV screening cutoff) on 4 vCPUs (AMD EPYC), summing to 5.9 min.", "r²SCAN+rVV10 single point with band energies (2 atoms, 5×5×5 k-mesh, bands at 9 k-points): 2 s on 4 vCPUs (AMD EPYC).", "r²SCAN single point, 2 runs (2 atoms): 1 s (5×5×5 k-mesh) and 1 s (9×9×9 k-mesh) on 4 vCPUs (AMD EPYC).", "r²SCAN single point with band energies, 7 runs (2 atoms): from 1 s (5×5×5 k-mesh, bands at 48 k-points) to 2 s (9×9×9 k-mesh, bands at 16 k-points) on 4 vCPUs (AMD EPYC), summing to 10 s.", "r²SCAN DFPT permittivity and Born charges with their ground state (2 atoms, 6×6×6 k-mesh, 6×6×6 k-mesh for the field's response in a reduced basis, 10×10×10 k-mesh for the sum of the electric susceptibility): 16 s on 4 vCPUs (AMD EPYC).", "BSE@r²SCAN singlet and triplet excitons with their ground state and RPA screening, 5 runs (2 atoms): from 3 s (108 k-points, 3 valence and 6 conduction bands, 51 empty bands in the screening, 50 eV screening cutoff) to 6.3 min (14×14×14 k-mesh, 3 valence and 6 conduction bands, 51 empty bands in the screening, 50 eV screening cutoff) on 16 vCPUs, summing to 12 min.", "BSE@G₀W₀@r²SCAN singlet exciton with its quasiparticle energies and ground state (2 atoms, 108 k-points, 3 valence and 6 conduction bands, 145 empty bands in the screening, 100 eV screening cutoff): 10 s on 16 vCPUs (AMD EPYC).", "r²SCAN+SOC single point with band energies (2 atoms, 5×5×5 k-mesh, with a search for the band edges over many further k-points): 7 s on 4 vCPUs (AMD EPYC).", "Together these used 3.6 vCPU-hours."]}}